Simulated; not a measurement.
{"formula": "KSn2(AsO4)3", "space_group": "R-3c", "property": "lattice thermal conductivity", "of": {"temperature_K": 300}, "method": {"name": "harmonic phonons by finite displacements in r²SCAN", "program": "Our DFT code for the forces and phonopy 4.13 for the interpolation, with our own scripts for the force constants and sums", "known_error": "In our tests of r²SCAN, 11 of 136 crystals with a measured structure had an imaginary mode, and in 7 crystals whose lowest mode was at 20i to 73i cm⁻¹, VASP's lay within 9 cm⁻¹ of it."}, "notes": ["The values leave out spin–orbit coupling.", "The remaining notes are on the crystal's structure and ground state.", "The gap in r²SCAN is typically 20 to 30% too narrow, by our tests."], "caution": "Some of these results are doubtful; see the notes after them.", "structure": {"cell": {"a": 8.87, "c": 24.298}, "sites": [["K", "6b", 0, 0, 0], ["Sn", "12c", 0, 0, 0.1491], ["As", "18e", 0.2828, 0, 0.25], ["O", "36f", 0.0323, 0.1895, 0.905], ["O", "36f", 0.0637, 0.2157, 0.1945]], "relaxed_in": "r²SCAN", "starting_structure": "a calculated one from the Materials Cloud three-dimensional crystals database, as copied in the data set Massive Atomic Diversity"}, "values": {"conductivity_W_per_m_K": null}, "ground_state": {"method": "r²SCAN", "program": "our DFT code", "energy_above_hull_meV_per_atom": 13, "magnetic_order": "none"}, "notes_on_the_results": {"notes": ["No conductivity was calculated, since the Boltzmann equation needs every phonon to be real.", "There are imaginary modes at 4 of the 4 wavevectors that were calculated. The lowest calculated mode is 87i cm⁻¹ at Γ. It has 97% of its kinetic energy on O, and moves the atoms mostly perpendicular to c. O moves furthest. So the crystal would distort at 0 K, unless zero-point motion prevents it. Heat can make such a structure stable, which harmonic phonons can't show.", "The remaining notes are on the crystal's structure and ground state.", "The crystal lies 13 meV per atom above another structure of this formula, one built by analogy with a form of KSn₂P₃O₁₂, in space group R-3."]}, "run_times": {"this_property": ["Our DFT code, r²SCAN single point (36 atoms, 32 k-points): 23 s on 4 vCPUs (AMD EPYC).", "Our DFT code, r²SCAN single point, 85 runs: from 15 s (36 atoms, 32 k-points) to 42 s (72 atoms, 16 k-points) on 16 vCPUs (AMD EPYC), summing to 41 min.", "Our DFT code, r²SCAN DFPT permittivity and Born charges with their ground state (36 atoms, 3×3×3 k-mesh, further k-points of its own for the field's response): 37 s on 16 vCPUs (AMD EPYC).", "phonopy, phonon spectrum and thermal properties from given force constants (36 atoms): 31 s on 4 vCPUs (Intel Xeon).", "phonopy, phonon density of states from given force constants (36 atoms): 11 s on 4 vCPUs (Intel Xeon).", "Together these used 11 vCPU-hours."]}}